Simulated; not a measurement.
{"material": "amorphous Nb₀.₇Si₀.₃O₂.₃₅ on GaN", "family": "amorphous insulators on GaN and silicon carbide", "design": {"channel": "GaN", "host": "Nb", "guest": "Si", "share": 0.3, "nitrogen": 0}, "what": "one periodic stack of amorphous Nb₀.₇Si₀.₃O₂.₃₅ and GaN(0001), with two interfaces", "formula": "Ga120Nb24H18N120O89Si10", "method": "Quenched from the melt with the learned potential PET-MAD, and partly relaxed in r²SCAN with the channel's inner planes held. The barriers use this stack's line-up, HSE06 edges for the channel, and dielectric-dependent PBE0 edges for the vibrating glass. The channel is two mirrored halves, whose backs are capped with hydrogen and face each other across a gap.", "check_against_measurements": {"summary": "Barriers for holes were compared with 18 photoemission values from three groups, mostly of simple oxides on GaN. A change of insulator within one group's values was 0.63 eV off, against 1.03 eV for predicting no change, but among the metal oxides alone it was hardly better than predicting no change. Barriers for electrons failed the same check (1.6 eV off, no better than no change), and oxynitrides, the interface's own dipole and the other properties are unchecked.", "properties": {"barrier for holes": {"bar": "missed, with an error in a change of 0.63 eV, where 0.5 was allowed and predicting no change gives 1.03", "least_change_taken_as_resolved": "0.65 eV"}}, "failed": {"barrier for electrons": "an error in a change of 1.63 eV, against a bar of 0.50 and 1.60 for predicting no change"}}, "known_limit": "Against 12 measured cases on GaN and SiC, ten of this method's conduction edges were within about 0.8 eV, as often high as low. MgO's was about 3 eV too low, and that of an oxide of Al and Ti 1.5 eV too high. So a change in the barrier for electrons between insulators was no better than predicting none.", "caveats": ["By our own rule, a cell is partly crystallised if its cations' strongest Bragg peak is over half a perfect crystal's. Glassy ones have 0.15 to 0.4 of it, and some lie between.", "The hybrid's gaps of these glasses can miss those of real films by about 2 eV either way. Silica's is 9.9 eV against a measured 8.9 (Afanas'ev and Stesmans, 2000), and MgO's barriers on GaN are 2.3 eV for holes and 0.1 for electrons, against a measured 1.2 and 2.8 (Supardan and colleagues, 2019)."], "quench_ps": 13.8, "partly_crystallised": false, "strongest_bragg_peak_of_the_cations": 0.22, "barriers_ev": {"electrons": 0.931, "holes": 1.628}, "r2scan_gap_at_one_k_point_ev": 2.414, "largest_force_left_ev_angstrom": 0.046, "structure_from_learned_potential": {"lattice_angstrom": [[9.567, 5.524, 0.0], [-9.567, 5.524, 0.0], [0.0, 0.0, 50.379]], "sites_fractional": [["Ga", 0.0005, 0.5038, 0.5576], ["Ga", 0.1641, 0.8346, 0.5573], ["Ga", 0.0021, 0.007, 0.5534], ["Ga", 0.1717, 0.3346, 0.5606], ["Ga", 0.3333, 0.6654, 0.5601], ["Ga", 0.3319, 0.1682, 0.5537], ["Ga", 0.5054, 0.5024, 0.5579], ["Ga", 0.6746, 0.8389, 0.5594], ["Ga", 0.4977, 0.005, 0.5586], ["Ga", 0.6656, 0.3331, 0.5528], ["Ga", 0.834, 0.6701, 0.5525], ["Ga", 0.8348, 0.1709, 0.5555], ["N", 0.1693, 0.6682, 0.5454], ["N", 0.3304, 0.9985, 0.544], ["N", 0.1676, 0.1745, 0.5426], ["N", 0.337, 0.5012, 0.5463], ["N", 0.5015, 0.8357, 0.5478], ["N", 0.5002, 0.3361, 0.5429], ["N", 0.6651, 0.6714, 0.5437], ["N", 0.8312, 0.0039, 0.5433], ["N", 0.6646, 0.1652, 0.5434], ["N", 0.8361, 0.5007, 0.5424], ["N", 0.0013, 0.8382, 0.543], ["N", 0.0071, 0.3389, 0.5457], ["Ga", 0.1675, 0.6666, 0.5062], ["Ga", 0.333, 0.9992, 0.5054], ["Ga", 0.1668, 0.169, 0.5047], ["Ga", 0.3334, 0.4997, 0.5067], ["Ga", 0.5002, 0.8333, 0.5071], ["Ga", 0.4998, 0.3345, 0.5046], ["Ga", 0.6651, 0.6674, 0.5052], ["Ga", 0.8319, 0.9998, 0.505], ["Ga", 0.6659, 0.1654, 0.5049], ["Ga", 0.8346, 0.4998, 0.5043], ["Ga", 0.0012, 0.8344, 0.5046], ["Ga", 0.0024, 0.3346, 0.5062], ["N", 0.0, 0.5, 0.4927], ["N", 0.1667, 0.8333, 0.4927], ["N", 0.0, 0.0, 0.4927], ["N", 0.1667, 0.3333, 0.4927], ["N", 0.3333, 0.6667, 0.4927], ["N", 0.3333, 0.1667, 0.4927], ["N", 0.5, 0.5, 0.4927], ["N", 0.6667, 0.8333, 0.4927], ["N", 0.5, 0.0, 0.4927], ["N", 0.6667, 0.3333, 0.4927], ["N", 0.8333, 0.6667, 0.4927], ["N", 0.8333, 0.1667, 0.4927], ["Ga", 0.0, 0.5, 0.4538], ["Ga", 0.1667, 0.8333, 0.4538], ["Ga", 0.0, 0.0, 0.4538], ["Ga", 0.1667, 0.3333, 0.4538], ["Ga", 0.3333, 0.6667, 0.4538], ["Ga", 0.3333, 0.1667, 0.4538], ["Ga", 0.5, 0.5, 0.4538], ["Ga", 0.6667, 0.8333, 0.4538], ["Ga", 0.5, 0.0, 0.4538], ["Ga", 0.6667, 0.3333, 0.4538], ["Ga", 0.8333, 0.6667, 0.4538], ["Ga", 0.8333, 0.1667, 0.4538], ["N", 0.1667, 0.6667, 0.4411], ["N", 0.3333, 1.0, 0.4411], ["N", 0.1667, 0.1667, 0.4411], ["N", 0.3333, 0.5, 0.4411], ["N", 0.5, 0.8333, 0.4411], ["N", 0.5, 0.3333, 0.4411], ["N", 0.6667, 0.6667, 0.4411], ["N", 0.8333, 1.0, 0.4411], ["N", 0.6667, 0.1667, 0.4411], ["N", 0.8333, 0.5, 0.4411], ["N", 0.0, 0.8333, 0.4411], ["N", 1.0, 0.3333, 0.4411], ["Ga", 0.1667, 0.6667, 0.4023], ["Ga", 0.3333, 1.0, 0.4023], ["Ga", 0.1667, 0.1667, 0.4023], ["Ga", 0.3333, 0.5, 0.4023], ["Ga", 0.5, 0.8333, 0.4023], ["Ga", 0.5, 0.3333, 0.4023], ["Ga", 0.6667, 0.6667, 0.4023], ["Ga", 0.8333, 1.0, 0.4023], ["Ga", 0.6667, 0.1667, 0.4023], ["Ga", 0.8333, 0.5, 0.4023], ["Ga", 0.0, 0.8333, 0.4023], ["Ga", 1.0, 0.3333, 0.4023], ["N", 0.0, 0.5, 0.3896], ["N", 0.1667, 0.8333, 0.3896], ["N", 0.0, 0.0, 0.3896], ["N", 0.1667, 0.3333, 0.3896], ["N", 0.3333, 0.6667, 0.3896], ["N", 0.3333, 0.1667, 0.3896], ["N", 0.5, 0.5, 0.3896], ["N", 0.6667, 0.8333, 0.3896], ["N", 0.5, 0.0, 0.3896], ["N", 0.6667, 0.3333, 0.3896], ["N", 0.8333, 0.6667, 0.3896], ["N", 0.8333, 0.1667, 0.3896], ["Ga", 0.0, 0.5, 0.3507], ["Ga", 0.1667, 0.8333, 0.3507], ["Ga", 0.0, 0.0, 0.3507], ["Ga", 0.1667, 0.3333, 0.3507], ["Ga", 0.3333, 0.6667, 0.3507], ["Ga", 0.3333, 0.1667, 0.3507], ["Ga", 0.5, 0.5, 0.3507], ["Ga", 0.6667, 0.8333, 0.3507], ["Ga", 0.5, 0.0, 0.3507], ["Ga", 0.6667, 0.3333, 0.3507], ["Ga", 0.8333, 0.6667, 0.3507], ["Ga", 0.8333, 0.1667, 0.3507], ["N", 0.1667, 0.6667, 0.338], ["N", 0.3333, 1.0, 0.338], ["N", 0.1667, 0.1667, 0.338], ["N", 0.3333, 0.5, 0.338], ["N", 0.5, 0.8333, 0.338], ["N", 0.5, 0.3333, 0.338], ["N", 0.6667, 0.6667, 0.338], ["N", 0.8333, 1.0, 0.338], ["N", 0.6667, 0.1667, 0.338], ["N", 0.8333, 0.5, 0.338], ["N", 0.0, 0.8333, 0.338], ["N", 1.0, 0.3333, 0.338], ["H", 0.3333, 1.0, 0.3178], ["H", 0.1667, 0.1667, 0.3178], ["H", 0.3333, 0.5, 0.3178], ["H", 0.5, 0.8333, 0.3178], ["H", 0.6667, 0.6667, 0.3178], ["H", 0.6667, 0.1667, 0.3178], ["H", 0.8333, 0.5, 0.3178], ["H", 0.0, 0.8333, 0.3178], ["H", 1.0, 0.3333, 0.3178], ["Ga", 0.9992, 0.4981, 0.001], ["Ga", 0.1665, 0.8304, 0.0021], ["Ga", 0.0028, 0.9987, 0.9994], ["Ga", 0.1675, 0.3313, 0.9996], ["Ga", 0.3326, 0.6674, 0.002], ["Ga", 0.3362, 0.1648, 0.9989], ["Ga", 0.4998, 0.5002, 0.0007], ["Ga", 0.6676, 0.8303, 0.0007], ["Ga", 0.5016, 0.0019, 0.9995], ["Ga", 0.6681, 0.3307, 0.9992], ["Ga", 0.8299, 0.6597, 0.9992], ["Ga", 0.8321, 0.1636, 0.0015], ["N", 0.1649, 0.6635, 0.0134], ["N", 0.3343, 0.9988, 0.0132], ["N", 0.1697, 0.1666, 0.0122], ["N", 0.3326, 0.4984, 0.0126], ["N", 0.5017, 0.8356, 0.0128], ["N", 0.5002, 0.3326, 0.012], ["N", 0.6666, 0.6636, 0.0134], ["N", 0.8354, 0.9975, 0.0122], ["N", 0.6679, 0.1665, 0.0132], ["N", 0.8328, 0.4961, 0.0129], ["N", 0.9956, 0.828, 0.0124], ["N", 0.0015, 0.3313, 0.0132], ["Ga", 0.1662, 0.666, 0.0521], ["Ga", 0.3342, 0.0005, 0.0516], ["Ga", 0.1675, 0.1668, 0.0511], ["Ga", 0.3332, 0.4992, 0.0516], ["Ga", 0.5008, 0.8346, 0.0515], ["Ga", 0.5, 0.3329, 0.051], ["Ga", 0.667, 0.6661, 0.0517], ["Ga", 0.834, 0.9996, 0.0514], ["Ga", 0.6667, 0.167, 0.0516], ["Ga", 0.8329, 0.4994, 0.0514], ["Ga", 0.9986, 0.8323, 0.0512], ["Ga", 0.0006, 0.3332, 0.0516], ["N", 0.0, 0.5, 0.0643], ["N", 0.1667, 0.8333, 0.0643], ["N", 0.0, 0.0, 0.0643], ["N", 0.1667, 0.3333, 0.0643], ["N", 0.3333, 0.6667, 0.0643], ["N", 0.3333, 0.1667, 0.0643], ["N", 0.5, 0.5, 0.0643], ["N", 0.6667, 0.8333, 0.0643], ["N", 0.5, 0.0, 0.0643], ["N", 0.6667, 0.3333, 0.0643], ["N", 0.8333, 0.6667, 0.0643], ["N", 0.8333, 0.1667, 0.0643], ["Ga", 0.0, 0.5, 0.1031], ["Ga", 0.1667, 0.8333, 0.1031], ["Ga", 0.0, 0.0, 0.1031], ["Ga", 0.1667, 0.3333, 0.1031], ["Ga", 0.3333, 0.6667, 0.1031], ["Ga", 0.3333, 0.1667, 0.1031], ["Ga", 0.5, 0.5, 0.1031], ["Ga", 0.6667, 0.8333, 0.1031], ["Ga", 0.5, 0.0, 0.1031], ["Ga", 0.6667, 0.3333, 0.1031], ["Ga", 0.8333, 0.6667, 0.1031], ["Ga", 0.8333, 0.1667, 0.1031], ["N", 0.1667, 0.6667, 0.1158], ["N", 0.3333, 1.0, 0.1158], ["N", 0.1667, 0.1667, 0.1158], ["N", 0.3333, 0.5, 0.1158], ["N", 0.5, 0.8333, 0.1158], ["N", 0.5, 0.3333, 0.1158], ["N", 0.6667, 0.6667, 0.1158], ["N", 0.8333, 1.0, 0.1158], ["N", 0.6667, 0.1667, 0.1158], ["N", 0.8333, 0.5, 0.1158], ["N", 0.0, 0.8333, 0.1158], ["N", 1.0, 0.3333, 0.1158], ["Ga", 0.1667, 0.6667, 0.1547], ["Ga", 0.3333, 1.0, 0.1547], ["Ga", 0.1667, 0.1667, 0.1547], ["Ga", 0.3333, 0.5, 0.1547], ["Ga", 0.5, 0.8333, 0.1547], ["Ga", 0.5, 0.3333, 0.1547], ["Ga", 0.6667, 0.6667, 0.1547], ["Ga", 0.8333, 1.0, 0.1547], ["Ga", 0.6667, 0.1667, 0.1547], ["Ga", 0.8333, 0.5, 0.1547], ["Ga", 0.0, 0.8333, 0.1547], ["Ga", 1.0, 0.3333, 0.1547], ["N", 0.0, 0.5, 0.1674], ["N", 0.1667, 0.8333, 0.1674], ["N", 0.0, 0.0, 0.1674], ["N", 0.1667, 0.3333, 0.1674], ["N", 0.3333, 0.6667, 0.1674], ["N", 0.3333, 0.1667, 0.1674], ["N", 0.5, 0.5, 0.1674], ["N", 0.6667, 0.8333, 0.1674], ["N", 0.5, 0.0, 0.1674], ["N", 0.6667, 0.3333, 0.1674], ["N", 0.8333, 0.6667, 0.1674], ["N", 0.8333, 0.1667, 0.1674], ["Ga", 0.0, 0.5, 0.2062], ["Ga", 0.1667, 0.8333, 0.2062], ["Ga", 0.0, 0.0, 0.2062], ["Ga", 0.1667, 0.3333, 0.2062], ["Ga", 0.3333, 0.6667, 0.2062], ["Ga", 0.3333, 0.1667, 0.2062], ["Ga", 0.5, 0.5, 0.2062], ["Ga", 0.6667, 0.8333, 0.2062], ["Ga", 0.5, 0.0, 0.2062], ["Ga", 0.6667, 0.3333, 0.2062], ["Ga", 0.8333, 0.6667, 0.2062], ["Ga", 0.8333, 0.1667, 0.2062], ["N", 0.1667, 0.6667, 0.2189], ["N", 0.3333, 1.0, 0.2189], ["N", 0.1667, 0.1667, 0.2189], ["N", 0.3333, 0.5, 0.2189], ["N", 0.5, 0.8333, 0.2189], ["N", 0.5, 0.3333, 0.2189], ["N", 0.6667, 0.6667, 0.2189], ["N", 0.8333, 1.0, 0.2189], ["N", 0.6667, 0.1667, 0.2189], ["N", 0.8333, 0.5, 0.2189], ["N", 0.0, 0.8333, 0.2189], ["N", 1.0, 0.3333, 0.2189], ["H", 0.3333, 1.0, 0.2392], ["H", 0.1667, 0.1667, 0.2392], ["H", 0.3333, 0.5, 0.2392], ["H", 0.5, 0.8333, 0.2392], ["H", 0.6667, 0.6667, 0.2392], ["H", 0.6667, 0.1667, 0.2392], ["H", 0.8333, 0.5, 0.2392], ["H", 0.0, 0.8333, 0.2392], ["H", 1.0, 0.3333, 0.2392], ["O", 0.5455, 0.5041, 0.5944], ["Si", 0.4859, 0.0779, 0.624], ["O", 0.4973, 0.5112, 0.9621], ["O", 0.6319, 0.7594, 0.8784], ["O", 0.4091, 0.1611, 0.6344], ["O", 0.2274, 0.0237, 0.8725], ["O", 0.0826, 0.8859, 0.9148], ["O", 0.8184, 0.6431, 0.5883], ["O", 0.1083, 0.1005, 0.6351], ["O", 0.7953, 0.955, 0.7893], ["O", 0.831, 0.3293, 0.7377], ["O", 0.7745, 0.6276, 0.8657], ["O", 0.3118, 0.9713, 0.7556], ["Nb", 0.4738, 0.7782, 0.89], ["O", 0.5625, 0.9305, 0.769], ["Si", 0.8934, 0.3536, 0.8368], ["O", 0.7405, 0.4693, 0.7093], ["O", 0.4838, 0.0428, 0.5933], ["Nb", 0.8033, 0.3626, 0.7742], ["O", 0.0071, 0.0457, 0.5885], ["O", 0.2891, 0.7665, 0.9009], ["O", 0.7183, 0.7187, 0.7132], ["O", 0.7992, 0.4325, 0.8931], ["O", 0.7753, 0.5026, 0.6282], ["Nb", 0.8939, 0.9526, 0.6169], ["Si", 0.8712, 0.5593, 0.8713], ["Nb", 0.4466, 0.8264, 0.664], ["O", 0.0125, 0.4576, 0.7787], ["O", 0.7339, 0.8629, 0.5949], ["O", 0.8965, 0.4987, 0.8442], ["O", 0.4535, 0.6871, 0.7318], ["Nb", 0.4672, 0.0275, 0.7765], ["Nb", 0.3682, 0.8099, 0.8324], ["O", 0.8934, 0.328, 0.6443], ["O", 0.7981, 0.2897, 0.8105], ["Nb", 0.9934, 0.6906, 0.6181], ["O", 0.1866, 0.4635, 0.7043], ["O", 0.5219, 0.3165, 0.9224], ["Si", 0.6247, 0.8566, 0.7895], ["O", 0.9646, 0.2322, 0.6818], ["Nb", 0.1746, 0.974, 0.9462], ["O", 0.6448, 0.3253, 0.9626], ["Si", 0.6878, 0.506, 0.6019], ["O", 0.506, 0.4927, 0.8677], ["Nb", 0.4878, 0.6982, 0.945], ["O", 0.1503, 0.4644, 0.6533], ["O", 0.523, 0.0393, 0.9638], ["O", 0.5992, 0.2106, 0.772], ["Nb", 0.7847, 0.1495, 0.664], ["O", 0.3179, 0.4512, 0.817], ["Si", 0.063, 0.4033, 0.6813], ["O", 0.4012, 0.9717, 0.8106], ["Nb", 0.9956, 0.0573, 0.7907], ["O", 0.1958, 0.3522, 0.5987], ["O", 0.4136, 0.6035, 0.9122], ["Nb", 0.8173, 0.3381, 0.6128], ["O", 0.8289, 0.2117, 0.5911], ["O", 0.0721, 0.9879, 0.7669], ["O", 0.3475, 0.0185, 0.9199], ["O", 0.624, 0.9595, 0.6741], ["Nb", 0.7321, 0.5998, 0.7328], ["O", 0.83, 0.2539, 0.8635], ["O", 0.6513, 0.7966, 0.965], ["O", 0.6676, 0.3542, 0.5899], ["Si", 0.6451, 0.6213, 0.8816], ["Nb", 0.2708, 0.6362, 0.7225], ["O", 0.9235, 0.8123, 0.6306], ["Nb", 0.1973, 0.1387, 0.8509], ["O", 0.8338, 0.0436, 0.6409], ["O", 0.3388, 0.1415, 0.9623], ["O", 0.5785, 0.7041, 0.7776], ["O", 0.7228, 0.2335, 0.6903], ["O", 0.2242, 0.811, 0.8508], ["Nb", 0.9911, 0.328, 0.9482], ["O", 0.9417, 0.3128, 0.9114], ["O", 0.1884, 0.2896, 0.8683], ["Si", 0.466, 0.5941, 0.7566], ["O", 0.3082, 0.1826, 0.5887], ["Nb", 0.1871, 0.8422, 0.8885], ["O", 0.4319, 0.6779, 0.6458], ["O", 0.0755, 0.761, 0.7918], ["O", 0.6494, 0.164, 0.6345], ["O", 0.3631, 0.4053, 0.638], ["O", 0.1693, 0.8321, 0.9656], ["Nb", 0.6317, 0.4823, 0.9432], ["O", 0.7695, 0.5003, 0.7715], ["O", 0.6651, 0.1751, 0.9106], ["O", 0.4878, 0.9028, 0.8633], ["O", 0.1742, 0.6968, 0.7424], ["O", 0.073, 0.242, 0.7858], ["Nb", 0.2796, 0.506, 0.6249], ["O", 0.5435, 0.862, 0.923], ["Nb", 0.5175, 0.1484, 0.9356], ["O", 0.8477, 0.1786, 0.9647], ["O", 0.0921, 0.6821, 0.6437], ["O", 0.9935, 0.478, 0.9641], ["O", 0.1246, 0.8054, 0.5928], ["O", 0.9658, 0.465, 0.6928], ["Si", 0.8141, 0.3747, 0.7077], ["O", 0.7866, 0.605, 0.9642], ["O", 0.2988, 0.5143, 0.7644], ["O", 0.5501, 0.8378, 0.8173], ["Nb", 0.1641, 0.4677, 0.7962], ["O", 0.5389, 0.5074, 0.747], ["O", 0.0523, 0.3902, 0.8291], ["Si", 0.8038, 0.2866, 0.8941], ["O", 0.9703, 0.5026, 0.5954], ["O", 0.6663, 0.5995, 0.9131], ["Nb", 0.2788, 0.2186, 0.6225], ["O", 0.0421, 0.0031, 0.9636], ["O", 0.3221, 0.7602, 0.6935], ["Nb", 0.1014, 0.8216, 0.7601], ["O", 0.1481, 0.3317, 0.9624], ["O", 0.9289, 0.7246, 0.7425], ["O", 0.4064, 0.9287, 0.6405], ["O", 0.3404, 0.6708, 0.9653], ["O", 0.3548, 0.2487, 0.8354], ["O", 0.2577, 0.655, 0.808], ["O", 0.3462, 0.6303, 0.8586], ["Nb", 0.3361, 0.4574, 0.8526], ["O", 0.051, 0.0377, 0.8249], ["O", 0.0161, 0.6777, 0.8836], ["O", 0.3127, 0.6304, 0.5966]]}, "structure_after_r2scan": {"lattice_angstrom": [[9.567, 5.524, 0.0], [-9.567, 5.524, 0.0], [0.0, 0.0, 50.379]], "sites_fractional": [["Ga", 0.9983, 0.5007, 0.558], ["Ga", 0.1624, 0.8317, 0.5578], ["Ga", 0.0007, 0.005, 0.5539], ["Ga", 0.1706, 0.3318, 0.5607], ["Ga", 0.3311, 0.6618, 0.5604], ["Ga", 0.3297, 0.1647, 0.5538], ["Ga", 0.5034, 0.4995, 0.558], ["Ga", 0.6732, 0.8362, 0.5597], ["Ga", 0.496, 0.0019, 0.5589], ["Ga", 0.6639, 0.3301, 0.553], ["Ga", 0.8321, 0.6669, 0.5529], ["Ga", 0.8331, 0.1682, 0.5559], ["N", 0.1672, 0.6653, 0.5456], ["N", 0.3292, 0.9954, 0.5441], ["N", 0.1659, 0.1721, 0.5426], ["N", 0.3356, 0.4986, 0.5462], ["N", 0.5, 0.8328, 0.548], ["N", 0.4982, 0.3331, 0.5431], ["N", 0.6638, 0.6687, 0.5439], ["N", 0.8298, 0.0017, 0.5435], ["N", 0.663, 0.1625, 0.5436], ["N", 0.8344, 0.498, 0.5426], ["N", 0.9995, 0.8356, 0.5434], ["N", 0.0054, 0.3363, 0.546], ["Ga", 0.1671, 0.6663, 0.5064], ["Ga", 0.3329, 0.9986, 0.5055], ["Ga", 0.1665, 0.1688, 0.5048], ["Ga", 0.3332, 0.4994, 0.5068], ["Ga", 0.5, 0.8329, 0.5073], ["Ga", 0.4995, 0.3341, 0.5047], ["Ga", 0.665, 0.6672, 0.5054], ["Ga", 0.8318, 0.9996, 0.5052], ["Ga", 0.6657, 0.1649, 0.5051], ["Ga", 0.8346, 0.4997, 0.5045], ["Ga", 0.001, 0.8342, 0.5049], ["Ga", 0.0021, 0.3343, 0.5064], ["N", 0.0, 0.5, 0.4927], ["N", 0.1667, 0.8333, 0.4927], ["N", 0.0, 0.0, 0.4927], ["N", 0.1667, 0.3333, 0.4927], ["N", 0.3333, 0.6667, 0.4927], ["N", 0.3333, 0.1667, 0.4927], ["N", 0.5, 0.5, 0.4927], ["N", 0.6667, 0.8333, 0.4927], ["N", 0.5, 0.0, 0.4927], ["N", 0.6667, 0.3333, 0.4927], ["N", 0.8333, 0.6667, 0.4927], ["N", 0.8333, 0.1667, 0.4927], ["Ga", 0.0, 0.5, 0.4538], ["Ga", 0.1667, 0.8333, 0.4538], ["Ga", 0.0, 0.0, 0.4538], ["Ga", 0.1667, 0.3333, 0.4538], ["Ga", 0.3333, 0.6667, 0.4538], ["Ga", 0.3333, 0.1667, 0.4538], ["Ga", 0.5, 0.5, 0.4538], ["Ga", 0.6667, 0.8333, 0.4538], ["Ga", 0.5, 0.0, 0.4538], ["Ga", 0.6667, 0.3333, 0.4538], ["Ga", 0.8333, 0.6667, 0.4538], ["Ga", 0.8333, 0.1667, 0.4538], ["N", 0.1667, 0.6667, 0.4411], ["N", 0.3333, 1.0, 0.4411], ["N", 0.1667, 0.1667, 0.4411], ["N", 0.3333, 0.5, 0.4411], ["N", 0.5, 0.8333, 0.4411], ["N", 0.5, 0.3333, 0.4411], ["N", 0.6667, 0.6667, 0.4411], ["N", 0.8333, 1.0, 0.4411], ["N", 0.6667, 0.1667, 0.4411], ["N", 0.8333, 0.5, 0.4411], ["N", 0.0, 0.8333, 0.4411], ["N", 1.0, 0.3333, 0.4411], ["Ga", 0.1667, 0.6667, 0.4023], ["Ga", 0.3333, 1.0, 0.4023], ["Ga", 0.1667, 0.1667, 0.4023], ["Ga", 0.3333, 0.5, 0.4023], ["Ga", 0.5, 0.8333, 0.4023], ["Ga", 0.5, 0.3333, 0.4023], ["Ga", 0.6667, 0.6667, 0.4023], ["Ga", 0.8333, 1.0, 0.4023], ["Ga", 0.6667, 0.1667, 0.4023], ["Ga", 0.8333, 0.5, 0.4023], ["Ga", 0.0, 0.8333, 0.4023], ["Ga", 1.0, 0.3333, 0.4023], ["N", 0.0, 0.5, 0.3896], ["N", 0.1667, 0.8333, 0.3896], ["N", 0.0, 0.0, 0.3896], ["N", 0.1667, 0.3333, 0.3896], ["N", 0.3333, 0.6667, 0.3896], ["N", 0.3333, 0.1667, 0.3896], ["N", 0.5, 0.5, 0.3896], ["N", 0.6667, 0.8333, 0.3896], ["N", 0.5, 0.0, 0.3896], ["N", 0.6667, 0.3333, 0.3896], ["N", 0.8333, 0.6667, 0.3896], ["N", 0.8333, 0.1667, 0.3896], ["Ga", 0.0, 0.5, 0.3507], ["Ga", 0.1667, 0.8333, 0.3507], ["Ga", 0.0, 0.0, 0.3507], ["Ga", 0.1667, 0.3333, 0.3507], ["Ga", 0.3333, 0.6667, 0.3507], ["Ga", 0.3333, 0.1667, 0.3507], ["Ga", 0.5, 0.5, 0.3507], ["Ga", 0.6667, 0.8333, 0.3507], ["Ga", 0.5, 0.0, 0.3507], ["Ga", 0.6667, 0.3333, 0.3507], ["Ga", 0.8333, 0.6667, 0.3507], ["Ga", 0.8333, 0.1667, 0.3507], ["N", 0.1667, 0.6667, 0.338], ["N", 0.3333, 1.0, 0.338], ["N", 0.1667, 0.1667, 0.338], ["N", 0.3333, 0.5, 0.338], ["N", 0.5, 0.8333, 0.338], ["N", 0.5, 0.3333, 0.338], ["N", 0.6667, 0.6667, 0.338], ["N", 0.8333, 1.0, 0.338], ["N", 0.6667, 0.1667, 0.338], ["N", 0.8333, 0.5, 0.338], ["N", 0.0, 0.8333, 0.338], ["N", 1.0, 0.3333, 0.338], ["H", 0.3333, 1.0, 0.3178], ["H", 0.1667, 0.1667, 0.3178], ["H", 0.3333, 0.5, 0.3178], ["H", 0.5, 0.8333, 0.3178], ["H", 0.6667, 0.6667, 0.3178], ["H", 0.6667, 0.1667, 0.3178], ["H", 0.8333, 0.5, 0.3178], ["H", 0.0, 0.8333, 0.3178], ["H", 1.0, 0.3333, 0.3178], ["Ga", 0.9996, 0.4996, 0.001], ["Ga", 0.1671, 0.8325, 0.0015], ["Ga", 0.0031, 0.0002, 0.9994], ["Ga", 0.1676, 0.333, 0.9995], ["Ga", 0.3347, 0.67, 0.0011], ["Ga", 0.3361, 0.1664, 0.9988], ["Ga", 0.5007, 0.5025, 0.0002], ["Ga", 0.6685, 0.8321, 0.0006], ["Ga", 0.5024, 0.0046, 0.9991], ["Ga", 0.6685, 0.333, 0.9991], ["Ga", 0.8305, 0.6615, 0.9993], ["Ga", 0.8328, 0.1656, 0.0015], ["N", 0.1667, 0.6658, 0.013], ["N", 0.3348, 0.0005, 0.013], ["N", 0.1702, 0.1683, 0.0121], ["N", 0.3335, 0.5006, 0.0122], ["N", 0.5029, 0.838, 0.0126], ["N", 0.5006, 0.3347, 0.0118], ["N", 0.6669, 0.6651, 0.0133], ["N", 0.8362, 0.9995, 0.0122], ["N", 0.6684, 0.1687, 0.013], ["N", 0.8334, 0.4977, 0.013], ["N", 0.9967, 0.8297, 0.0123], ["N", 0.0021, 0.3332, 0.0133], ["Ga", 0.1665, 0.6665, 0.0518], ["Ga", 0.3342, 0.0007, 0.0514], ["Ga", 0.1676, 0.1671, 0.051], ["Ga", 0.3333, 0.4996, 0.0513], ["Ga", 0.5008, 0.8349, 0.0513], ["Ga", 0.4999, 0.3333, 0.0509], ["Ga", 0.6669, 0.6662, 0.0516], ["Ga", 0.834, 0.9998, 0.0513], ["Ga", 0.6666, 0.1672, 0.0515], ["Ga", 0.8329, 0.4995, 0.0514], ["Ga", 0.9988, 0.8325, 0.0512], ["Ga", 0.0006, 0.3335, 0.0517], ["N", 0.0, 0.5, 0.0643], ["N", 0.1667, 0.8333, 0.0643], ["N", 0.0, 0.0, 0.0643], ["N", 0.1667, 0.3333, 0.0643], ["N", 0.3333, 0.6667, 0.0643], ["N", 0.3333, 0.1667, 0.0643], ["N", 0.5, 0.5, 0.0643], ["N", 0.6667, 0.8333, 0.0643], ["N", 0.5, 0.0, 0.0643], ["N", 0.6667, 0.3333, 0.0643], ["N", 0.8333, 0.6667, 0.0643], ["N", 0.8333, 0.1667, 0.0643], ["Ga", 0.0, 0.5, 0.1031], ["Ga", 0.1667, 0.8333, 0.1031], ["Ga", 0.0, 0.0, 0.1031], ["Ga", 0.1667, 0.3333, 0.1031], ["Ga", 0.3333, 0.6667, 0.1031], ["Ga", 0.3333, 0.1667, 0.1031], ["Ga", 0.5, 0.5, 0.1031], ["Ga", 0.6667, 0.8333, 0.1031], ["Ga", 0.5, 0.0, 0.1031], ["Ga", 0.6667, 0.3333, 0.1031], ["Ga", 0.8333, 0.6667, 0.1031], ["Ga", 0.8333, 0.1667, 0.1031], ["N", 0.1667, 0.6667, 0.1158], ["N", 0.3333, 1.0, 0.1158], ["N", 0.1667, 0.1667, 0.1158], ["N", 0.3333, 0.5, 0.1158], ["N", 0.5, 0.8333, 0.1158], ["N", 0.5, 0.3333, 0.1158], ["N", 0.6667, 0.6667, 0.1158], ["N", 0.8333, 1.0, 0.1158], ["N", 0.6667, 0.1667, 0.1158], ["N", 0.8333, 0.5, 0.1158], ["N", 0.0, 0.8333, 0.1158], ["N", 1.0, 0.3333, 0.1158], ["Ga", 0.1667, 0.6667, 0.1547], ["Ga", 0.3333, 1.0, 0.1547], ["Ga", 0.1667, 0.1667, 0.1547], ["Ga", 0.3333, 0.5, 0.1547], ["Ga", 0.5, 0.8333, 0.1547], ["Ga", 0.5, 0.3333, 0.1547], ["Ga", 0.6667, 0.6667, 0.1547], ["Ga", 0.8333, 1.0, 0.1547], ["Ga", 0.6667, 0.1667, 0.1547], ["Ga", 0.8333, 0.5, 0.1547], ["Ga", 0.0, 0.8333, 0.1547], ["Ga", 1.0, 0.3333, 0.1547], ["N", 0.0, 0.5, 0.1674], ["N", 0.1667, 0.8333, 0.1674], ["N", 0.0, 0.0, 0.1674], ["N", 0.1667, 0.3333, 0.1674], ["N", 0.3333, 0.6667, 0.1674], ["N", 0.3333, 0.1667, 0.1674], ["N", 0.5, 0.5, 0.1674], ["N", 0.6667, 0.8333, 0.1674], ["N", 0.5, 0.0, 0.1674], ["N", 0.6667, 0.3333, 0.1674], ["N", 0.8333, 0.6667, 0.1674], ["N", 0.8333, 0.1667, 0.1674], ["Ga", 0.0, 0.5, 0.2062], ["Ga", 0.1667, 0.8333, 0.2062], ["Ga", 0.0, 0.0, 0.2062], ["Ga", 0.1667, 0.3333, 0.2062], ["Ga", 0.3333, 0.6667, 0.2062], ["Ga", 0.3333, 0.1667, 0.2062], ["Ga", 0.5, 0.5, 0.2062], ["Ga", 0.6667, 0.8333, 0.2062], ["Ga", 0.5, 0.0, 0.2062], ["Ga", 0.6667, 0.3333, 0.2062], ["Ga", 0.8333, 0.6667, 0.2062], ["Ga", 0.8333, 0.1667, 0.2062], ["N", 0.1667, 0.6667, 0.2189], ["N", 0.3333, 1.0, 0.2189], ["N", 0.1667, 0.1667, 0.2189], ["N", 0.3333, 0.5, 0.2189], ["N", 0.5, 0.8333, 0.2189], ["N", 0.5, 0.3333, 0.2189], ["N", 0.6667, 0.6667, 0.2189], ["N", 0.8333, 1.0, 0.2189], ["N", 0.6667, 0.1667, 0.2189], ["N", 0.8333, 0.5, 0.2189], ["N", 0.0, 0.8333, 0.2189], ["N", 1.0, 0.3333, 0.2189], ["H", 0.3333, 1.0, 0.2392], ["H", 0.1667, 0.1667, 0.2392], ["H", 0.3333, 0.5, 0.2392], ["H", 0.5, 0.8333, 0.2392], ["H", 0.6667, 0.6667, 0.2392], ["H", 0.6667, 0.1667, 0.2392], ["H", 0.8333, 0.5, 0.2392], ["H", 0.0, 0.8333, 0.2392], ["H", 1.0, 0.3333, 0.2392], ["O", 0.5389, 0.4931, 0.5946], ["Si", 0.48, 0.0689, 0.6246], ["O", 0.5017, 0.5169, 0.9618], ["O", 0.6549, 0.7808, 0.8785], ["O", 0.406, 0.1567, 0.6339], ["O", 0.2391, 0.0402, 0.8718], ["O", 0.09, 0.9007, 0.9137], ["O", 0.8118, 0.6336, 0.5885], ["O", 0.1059, 0.0937, 0.6354], ["O", 0.8065, 0.9781, 0.7888], ["O", 0.8286, 0.3284, 0.7385], ["O", 0.8092, 0.6596, 0.8687], ["O", 0.3118, 0.9798, 0.7544], ["Nb", 0.4924, 0.7947, 0.8891], ["O", 0.5753, 0.9589, 0.7683], ["Si", 0.8981, 0.3694, 0.8371], ["O", 0.7377, 0.4653, 0.7092], ["O", 0.481, 0.0318, 0.5941], ["Nb", 0.8015, 0.3745, 0.7741], ["O", 0.0002, 0.0407, 0.589], ["O", 0.3121, 0.7865, 0.9005], ["O", 0.7159, 0.7131, 0.7068], ["O", 0.8118, 0.4479, 0.8943], ["O", 0.7683, 0.4927, 0.6285], ["Nb", 0.8884, 0.9462, 0.6173], ["Si", 0.8949, 0.579, 0.8736], ["Nb", 0.4381, 0.8168, 0.6648], ["O", 0.0156, 0.4686, 0.7784], ["O", 0.7286, 0.8547, 0.5953], ["O", 0.9145, 0.5184, 0.8458], ["O", 0.4593, 0.703, 0.7282], ["Nb", 0.4679, 0.0437, 0.7753], ["Nb", 0.3795, 0.8218, 0.8317], ["O", 0.8864, 0.3203, 0.6451], ["O", 0.7999, 0.3116, 0.811], ["Nb", 0.9865, 0.6826, 0.6183], ["O", 0.1798, 0.4556, 0.7054], ["O", 0.5224, 0.3236, 0.9225], ["Si", 0.6359, 0.8806, 0.7878], ["O", 0.9575, 0.2246, 0.6824], ["Nb", 0.174, 0.9803, 0.946], ["O", 0.6461, 0.3298, 0.9625], ["Si", 0.6819, 0.4961, 0.6022], ["O", 0.5375, 0.5181, 0.8649], ["Nb", 0.4979, 0.7081, 0.9442], ["O", 0.1451, 0.4541, 0.6539], ["O", 0.5222, 0.044, 0.9634], ["O", 0.5951, 0.2303, 0.7726], ["Nb", 0.776, 0.1395, 0.6649], ["O", 0.3269, 0.4654, 0.8155], ["Si", 0.0581, 0.3956, 0.6819], ["O", 0.4062, 0.9805, 0.8093], ["Nb", 0.0075, 0.0775, 0.7894], ["O", 0.1969, 0.3436, 0.5986], ["O", 0.4288, 0.6177, 0.9109], ["Nb", 0.8126, 0.3301, 0.6135], ["O", 0.8239, 0.2037, 0.5917], ["O", 0.0756, 0.0011, 0.7662], ["O", 0.3508, 0.0254, 0.9193], ["O", 0.6158, 0.9503, 0.6751], ["Nb", 0.7345, 0.6092, 0.7295], ["O", 0.8319, 0.267, 0.8633], ["O", 0.6597, 0.803, 0.9648], ["O", 0.6629, 0.3452, 0.5901], ["Si", 0.6681, 0.6428, 0.8815], ["Nb", 0.2632, 0.6282, 0.7239], ["O", 0.9178, 0.8057, 0.6308], ["Nb", 0.214, 0.1587, 0.8504], ["O", 0.8286, 0.0366, 0.6415], ["O", 0.3387, 0.1465, 0.962], ["O", 0.5896, 0.7312, 0.7743], ["O", 0.7163, 0.2252, 0.6916], ["O", 0.2399, 0.8269, 0.8513], ["Nb", 0.9904, 0.33, 0.9483], ["O", 0.9435, 0.316, 0.9115], ["O", 0.2114, 0.3136, 0.8674], ["Si", 0.4761, 0.6189, 0.7538], ["O", 0.2926, 0.1578, 0.5886], ["Nb", 0.2076, 0.8615, 0.8889], ["O", 0.4254, 0.6703, 0.6458], ["O", 0.0749, 0.7703, 0.7894], ["O", 0.6436, 0.1544, 0.6355], ["O", 0.3567, 0.3971, 0.6383], ["O", 0.1694, 0.8373, 0.9649], ["Nb", 0.6363, 0.4893, 0.9429], ["O", 0.7782, 0.5172, 0.7701], ["O", 0.6675, 0.1864, 0.9102], ["O", 0.5035, 0.9172, 0.8624], ["O", 0.1685, 0.701, 0.7411], ["O", 0.0894, 0.2637, 0.7838], ["Nb", 0.2766, 0.4999, 0.6256], ["O", 0.5597, 0.874, 0.9228], ["Nb", 0.52, 0.1562, 0.9355], ["O", 0.8465, 0.1807, 0.9647], ["O", 0.0824, 0.6697, 0.6439], ["O", 0.9923, 0.4796, 0.9642], ["O", 0.1184, 0.7967, 0.5931], ["O", 0.9605, 0.4578, 0.693], ["Si", 0.8095, 0.3691, 0.7081], ["O", 0.7894, 0.6098, 0.9643], ["O", 0.3062, 0.5426, 0.7616], ["O", 0.559, 0.8527, 0.8158], ["Nb", 0.1644, 0.4771, 0.7959], ["O", 0.5457, 0.5269, 0.7456], ["O", 0.0533, 0.3976, 0.8281], ["Si", 0.8087, 0.2978, 0.8943], ["O", 0.9643, 0.494, 0.5957], ["O", 0.6714, 0.6088, 0.9131], ["Nb", 0.2728, 0.2108, 0.6218], ["O", 0.0403, 0.0055, 0.9637], ["O", 0.3099, 0.7457, 0.6931], ["Nb", 0.1017, 0.8303, 0.7577], ["O", 0.1476, 0.3335, 0.9624], ["O", 0.927, 0.7413, 0.74], ["O", 0.3981, 0.9209, 0.6416], ["O", 0.3493, 0.6787, 0.9645], ["O", 0.3746, 0.2715, 0.8357], ["O", 0.2621, 0.665, 0.8082], ["O", 0.3703, 0.6474, 0.8573], ["Nb", 0.362, 0.4747, 0.8506], ["O", 0.071, 0.0656, 0.8235], ["O", 0.0429, 0.6857, 0.8865], ["O", 0.3062, 0.6212, 0.5966]]}, "definitions": "The barrier for holes is the channel's valence edge less the insulator's, and that for electrons is the insulator's conduction edge less the channel's. By our own rule, the glass's valence edge passes over one filled level for every 20 anions, which in oxides usually puts it 0.2 to 0.7 eV under the highest, and with nitrogen can put it further. Its conduction edge passes over up to as many empty levels that are spread over fewer than ten atoms.", "run_times": ["r²SCAN and HSE06 on the channel's crystal (4 atoms): 11 s on 16 vCPUs (Intel Xeon).", "melt, quench and vibrations of the glass with PET-MAD, 6 runs (104 atoms): 1,826 to 2,383 s each on 4 vCPUs (AMD EPYC, Intel Xeon).", "r²SCAN relaxation of the glass in the DFT code, 6 runs (104 atoms): 190 to 416 s each on 16 vCPUs (AMD EPYC).", "levels of the glass in the DFT code, once with HSE06 and twice with dielectric-dependent PBE0, 6 runs (104 atoms): 345 to 528 s each on 16 vCPUs (AMD EPYC).", "melt and quench of the insulator on the channel with PET-MAD, 10 runs (291 atoms): 692 to 1,938 s each on 16 vCPUs (AMD EPYC, Intel Xeon).", "r²SCAN relaxation of the stack in the DFT code, 10 runs (381 atoms): 486 to 2,155 s each on 16 vCPUs (AMD EPYC, Intel Xeon)."]}